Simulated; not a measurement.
{"material": "amorphous SiO₂/largely crystalline HfO₂ with an oxide layer of 75% Ca and 25% Na", "family": "dipole layers between amorphous silica and largely crystalline hafnia", "design": {"dopant": "Ca", "codopant": "Na", "share": 25}, "added_cations_1e14_per_cm2": {"Ca": 5.44, "Na": 1.81}, "method": "Learned potentials made this structure. NEP89 quenched the two films, and PET-MAD relaxed them, and then, with every mass set to 25 u, melted the middle of the stack at 5000 K, held it at 3200 K for 4.5 ps, cooled it to 1400 K in 9 ps and then to 100 K, and relaxed it. r²SCAN at 500 eV (PAW, Γ point, dipole correction) then relaxed it for up to 12 steps, towards 0.12 eV/Å. Atoms tagged 0 stayed where the potentials put them, and those tagged 2 moved as one body. The undoped stacks' and crystalline oxides' values were calculated beforehand in the DFT code, with the same PAW files. A threshold shift is the vacuum step of a blank, which is the same stack with a layer of HfO₂, less this stack's.", "check_against_measurements": "This method missed its check: for six elements, differences between mean shifts were 0.32 V off, where 0.25 was allowed and predicting no change gives 0.44. That supports a large change's direction, and not its size. The other quantities are unchecked. No measured shift was compared for Ca. No measured shift was compared for Na.", "limits": "There is no silicon channel, gate metal or fixed charge, and the layer was put at the interface by hand. The potentials have no explicit long-range electrostatics. PET-MAD's energies favour large dipoles more than r²SCAN's do, so it probably exaggerates differences between layers. The slab's free faces can set its gap. The melt's height is fixed by an assumed volume for each oxide, which the added thickness mostly repeats.", "note": "This is one small glass. Its step scatters from glass to glass by 0.6 to 1.2 V, depending on the layer, so only the mean of many is a prediction. A state's shares are as the DFT code divides it among the atoms, and another division would give other shares.", "zero_of_the_shifts": "The blank only adds HfO₂ to HfO₂, which should shift nothing, yet its vacuum step lies 0.26 ± 0.05 V from that of the stack with no layer, for an unknown cause. So the zero of these shifts is unsure by about that much, and those from the blank were mostly more negative than the measured ones.", "threshold_shift_of_all_cells_V": {"mean": -1.138, "standard_error": 0.086, "cells": 128, "mean_from_the_stack_with_no_layer": -0.874}, "r2SCAN": {"vacuum_step_hafnia_less_silica_eV": 1.146, "slab_gap_eV": 2.841, "highest_filled_state_shares": {"O": 0.96, "Si": 0.0, "Hf": 0.04, "Ca": 0.0, "Na": 0.0}, "lowest_empty_state_shares": {"O": 0.64, "Si": 0.35, "Hf": 0.0, "Ca": 0.0, "Na": 0.0}, "threshold_shift_V": -2.639, "largest_force_left_eV_per_angstrom": 0.115, "dopants": {"Ca": {"effective_coordination_number": 4.84, "oxygen_bond_angstrom": 2.315, "share_of_its_oxygens_on_Si": 0.32, "share_of_its_oxygens_on_Hf": 0.8}, "Na": {"effective_coordination_number": 4.4, "oxygen_bond_angstrom": 2.353, "share_of_its_oxygens_on_Si": 0.67, "share_of_its_oxygens_on_Hf": 0.44}}, "Si_O_Si_bridges": 43, "oxygens_on_one_Si": 9, "O_O_bonds": 0}, "HSE06_on_that_structure": {"vacuum_step_hafnia_less_silica_eV": 1.091, "slab_gap_eV": 3.815}, "structure_from_the_learned_potentials": {"cell_angstrom": [10.5, 10.5, 29.0], "elements": "O Si Si O O Si Si O O Si O O Si O O O O O Si O O O O O O O O O Si O O Si O O O Si Si O O O Si O O O Si O O Si O O Si Si Si O Si O O O O Si O O Si Si Si O Si Si O O O O Hf Hf O Hf Hf O O O Hf Hf O O O O O O O O O O Hf O O O Hf Hf Hf O O O O O O Hf O Hf O O O O O O O O O Hf Hf Hf O O O Hf O O O Hf O O Hf Hf Hf O O Hf O O Hf O O Hf O Hf Ca O Ca Ca Ca O O O O O Na O Ca Ca Na", "tags": "100010111110100100110000101010101110111100001000010111000110101000100110121112112212122212122221121221112221121211222221211111121211212222111122111111111111111", "positions_angstrom": [[10.25, 0.052, 10.222], [2.773, 7.508, 6.37], [5.548, 6.995, 7.175], [3.584, 1.217, 8.116], [4.532, 1.943, 10.577], [3.217, 6.475, 8.881], [9.826, 5.534, 10.891], [0.724, 6.088, 11.562], [2.611, 0.124, 10.387], [2.294, 10.184, 11.929], [8.287, 2.478, 9.57], [2.497, 7.604, 7.97], [5.12, 3.048, 11.628], [8.548, 8.969, 6.213], [0.393, 4.509, 6.949], [9.546, 9.533, 12.693], [6.854, 7.806, 7.687], [10.115, 5.268, 9.312], [3.938, 0.737, 9.657], [4.679, 4.434, 17.708], [9.142, 8.653, 8.783], [6.147, 5.694, 6.413], [2.276, 0.732, 5.983], [8.913, 0.657, 7.75], [8.795, 6.736, 11.214], [10.33, 0.14, 5.605], [1.01, 0.635, 12.371], [8.212, 4.478, 7.656], [9.996, 0.252, 11.816], [4.796, 1.503, 5.833], [9.234, 4.129, 11.461], [2.027, 4.667, 6.903], [3.004, 6.781, 10.432], [9.018, 1.582, 12.014], [5.001, 10.01, 9.777], [0.05, 9.358, 9.203], [5.564, 4.934, 9.558], [4.614, 3.056, 13.123], [6.094, 10.407, 12.297], [6.644, 6.352, 12.767], [6.69, 4.342, 7.114], [7.545, 0.778, 5.489], [4.416, 7.71, 6.218], [2.776, 3.269, 6.493], [6.28, 9.854, 10.825], [5.593, 3.934, 8.256], [2.401, 5.958, 5.935], [9.656, 5.201, 7.765], [9.346, 6.672, 7.154], [6.775, 3.043, 11.585], [8.824, 0.057, 6.218], [1.577, 7.373, 11.03], [7.184, 6.812, 11.335], [0.788, 8.091, 9.855], [1.202, 10.078, 6.31], [2.55, 5.073, 8.391], [4.798, 6.534, 8.535], [6.54, 8.223, 10.884], [4.668, 4.442, 10.755], [6.364, 1.635, 6.246], [6.819, 5.752, 10.049], [6.475, 1.238, 7.828], [8.329, 2.803, 11.174], [3.366, 1.736, 6.6], [7.773, 1.135, 8.812], [0.888, 9.844, 7.901], [9.786, 5.829, 18.731], [8.456, 7.984, 7.478], [6.737, 3.186, 6.001], [1.948, 8.545, 12.058], [7.477, 0.077, 9.986], [1.851, 8.677, 5.717], [5.858, 0.673, 18.094], [4.573, 2.201, 23.085], [4.864, 8.442, 15.155], [8.051, 3.525, 19.374], [1.056, 8.959, 19.265], [2.822, 1.053, 23.509], [9.636, 10.118, 15.743], [3.092, 1.388, 15.561], [2.82, 10.119, 21.982], [6.325, 10.117, 21.98], [1.191, 0.024, 17.875], [4.572, 3.454, 21.503], [1.725, 8.709, 15.198], [6.325, 8.744, 23.45], [9.823, 8.743, 23.461], [8.084, 8.706, 21.498], [2.87, 9.56, 19.901], [2.82, 6.305, 23.51], [6.042, 9.999, 19.798], [4.573, 0.73, 21.694], [9.82, 4.864, 21.986], [8.072, 5.982, 21.69], [6.324, 1.052, 23.508], [3.965, 1.711, 18.472], [9.687, 0.557, 17.452], [4.572, 7.452, 23.082], [6.138, 5.945, 17.92], [1.064, 8.706, 21.498], [8.075, 3.456, 21.501], [9.849, 10.072, 19.59], [7.663, 10.208, 17.665], [6.283, 7.298, 19.446], [1.072, 0.733, 21.693], [2.819, 4.865, 21.988], [4.571, 5.979, 21.695], [2.265, 1.772, 17.216], [6.312, 4.675, 19.755], [6.324, 3.494, 23.456], [2.316, 3.724, 17.013], [8.074, 0.733, 21.69], [3.35, 10.348, 13.055], [0.472, 5.405, 17.731], [1.071, 3.455, 21.506], [2.818, 8.745, 23.45], [6.322, 6.304, 23.509], [8.074, 2.2, 23.084], [6.322, 4.866, 21.985], [6.517, 9.168, 16.041], [4.573, 8.704, 21.498], [6.058, 0.69, 15.971], [1.964, 7.669, 18.001], [7.301, 6.452, 14.776], [4.286, 6.906, 18.033], [9.742, 4.699, 19.919], [9.932, 7.356, 19.174], [8.074, 7.452, 23.081], [7.581, 8.486, 14.524], [9.818, 3.492, 23.46], [3.19, 8.044, 16.25], [4.594, 3.408, 19.395], [1.069, 7.453, 23.082], [3.003, 4.713, 19.765], [9.819, 6.3, 23.51], [9.823, 10.114, 21.984], [9.822, 1.049, 23.511], [1.07, 5.98, 21.694], [4.659, 8.48, 19.395], [6.177, 5.206, 15.801], [6.421, 2.262, 19.192], [2.58, 5.535, 17.893], [2.822, 3.494, 23.461], [1.071, 2.199, 23.088], [1.21, 0.32, 14.739], [0.368, 1.921, 16.338], [9.906, 4.024, 16.329], [4.791, 0.979, 14.105], [4.169, 4.204, 15.411], [8.327, 5.245, 18.059], [4.745, 9.459, 17.587], [2.997, 6.102, 15.906], [7.092, 7.409, 16.838], [8.913, 2.429, 17.992], [7.925, 0.12, 13.722], [9.122, 5.903, 14.933], [8.042, 8.629, 19.268], [10.012, 8.184, 14.589], [4.752, 8.4, 12.947]]}, "structure_after_r2SCAN": {"cell_angstrom": [10.5, 10.5, 29.0], "elements": "O Si Si O O Si Si O O Si O O Si O O O O O Si O O O O O O O O O Si O O Si O O O Si Si O O O Si O O O Si O O Si O O Si Si Si O Si O O O O Si O O Si Si Si O Si Si O O O O Hf Hf O Hf Hf O O O Hf Hf O O O O O O O O O O Hf O O O Hf Hf Hf O O O O O O Hf O Hf O O O O O O O O O Hf Hf Hf O O O Hf O O O Hf O O Hf Hf Hf O O Hf O O Hf O O Hf O Hf Ca O Ca Ca Ca O O O O O Na O Ca Ca Na", "tags": "100010111110100100110000101010101110111100001000010111000110101000100110121112112212122212122221121221112221121211222221211111121211212222111122111111111111111", "positions_angstrom": [[10.243, 0.029, 10.237], [2.773, 7.508, 6.37], [5.548, 6.995, 7.175], [3.584, 1.217, 8.116], [4.465, 1.967, 10.542], [3.217, 6.475, 8.881], [9.8, 5.555, 10.885], [0.706, 6.074, 11.549], [2.551, 0.074, 10.26], [2.303, 10.152, 11.834], [8.275, 2.488, 9.55], [2.497, 7.604, 7.97], [5.076, 3.052, 11.596], [8.548, 8.969, 6.213], [0.393, 4.509, 6.949], [9.619, 9.681, 12.813], [6.854, 7.806, 7.687], [10.115, 5.268, 9.312], [3.914, 0.725, 9.651], [4.389, 4.459, 17.52], [9.142, 8.653, 8.783], [6.147, 5.694, 6.413], [2.276, 0.732, 5.983], [8.913, 0.657, 7.75], [8.783, 6.776, 11.19], [10.33, 0.14, 5.605], [1.096, 0.69, 12.307], [8.212, 4.478, 7.656], [10.049, 0.321, 11.827], [4.796, 1.503, 5.833], [9.171, 4.171, 11.449], [2.027, 4.667, 6.903], [2.981, 6.791, 10.426], [9.058, 1.643, 11.975], [5.015, 10.039, 9.772], [0.05, 9.358, 9.203], [5.582, 4.93, 9.554], [4.534, 3.076, 13.068], [6.191, 10.499, 12.258], [6.56, 6.3, 12.662], [6.69, 4.342, 7.114], [7.545, 0.778, 5.489], [4.416, 7.71, 6.218], [2.776, 3.269, 6.493], [6.297, 9.886, 10.815], [5.593, 3.934, 8.256], [2.401, 5.958, 5.935], [9.656, 5.201, 7.765], [9.346, 6.672, 7.154], [6.735, 3.046, 11.536], [8.824, 0.057, 6.218], [1.54, 7.37, 11.014], [7.165, 6.826, 11.292], [0.767, 8.045, 9.796], [1.202, 10.078, 6.31], [2.55, 5.073, 8.391], [4.798, 6.534, 8.535], [6.53, 8.245, 10.859], [4.654, 4.464, 10.726], [6.364, 1.635, 6.246], [6.834, 5.774, 9.987], [6.475, 1.238, 7.828], [8.3, 2.827, 11.154], [3.366, 1.736, 6.6], [7.773, 1.135, 8.812], [0.888, 9.844, 7.901], [9.532, 5.846, 18.547], [8.456, 7.984, 7.478], [6.737, 3.186, 6.001], [1.804, 8.573, 12.018], [7.504, 0.054, 9.947], [1.851, 8.677, 5.717], [5.602, 0.687, 17.921], [4.31, 2.228, 22.896], [4.716, 8.455, 15.016], [7.796, 3.56, 19.203], [0.826, 8.965, 19.081], [2.559, 1.08, 23.32], [9.352, 10.019, 15.72], [2.795, 1.293, 15.363], [2.557, 10.145, 21.793], [6.063, 10.144, 21.791], [0.971, 0.052, 17.715], [4.31, 3.481, 21.314], [1.544, 8.732, 15.048], [6.062, 8.771, 23.261], [9.56, 8.77, 23.272], [7.821, 8.733, 21.31], [2.623, 9.581, 19.707], [2.558, 6.332, 23.322], [5.768, 10.025, 19.614], [4.31, 0.756, 21.506], [9.558, 4.89, 21.797], [7.81, 6.009, 21.502], [6.061, 1.079, 23.319], [3.708, 1.751, 18.246], [9.423, 0.556, 17.4], [4.31, 7.478, 22.893], [5.871, 5.953, 17.77], [0.802, 8.732, 21.31], [7.812, 3.483, 21.313], [9.6, 10.09, 19.386], [7.416, 10.218, 17.552], [6.021, 7.317, 19.266], [0.809, 0.76, 21.504], [2.556, 4.892, 21.8], [4.308, 6.006, 21.507], [2.013, 1.777, 17.016], [6.039, 4.7, 19.556], [6.061, 3.52, 23.268], [2.016, 3.742, 16.734], [7.812, 0.759, 21.501], [3.569, 10.223, 12.708], [0.235, 5.439, 17.562], [0.809, 3.481, 21.317], [2.556, 8.772, 23.261], [6.06, 6.331, 23.32], [7.812, 2.226, 22.895], [6.06, 4.893, 21.796], [6.381, 9.167, 15.894], [4.311, 8.731, 21.31], [5.906, 0.695, 15.81], [1.732, 7.685, 17.821], [7.157, 6.423, 14.71], [4.039, 6.933, 17.844], [9.496, 4.728, 19.736], [9.682, 7.376, 18.974], [7.811, 7.478, 22.892], [7.406, 8.442, 14.348], [9.556, 3.518, 23.271], [3.029, 8.084, 16.099], [4.336, 3.427, 19.213], [0.806, 7.48, 22.894], [2.74, 4.727, 19.554], [9.557, 6.327, 23.322], [9.56, 10.14, 21.795], [9.56, 1.075, 23.322], [0.807, 6.007, 21.506], [4.4, 8.505, 19.225], [5.958, 5.196, 15.651], [6.166, 2.304, 18.962], [2.332, 5.547, 17.693], [2.56, 3.521, 23.272], [0.809, 2.226, 22.899], [0.812, 0.267, 14.676], [0.093, 1.874, 16.16], [9.816, 3.987, 16.174], [4.599, 0.982, 14.055], [3.945, 4.263, 15.24], [8.078, 5.266, 17.884], [4.499, 9.471, 17.402], [2.796, 6.147, 15.718], [6.909, 7.391, 16.68], [8.717, 2.436, 17.892], [7.882, 0.158, 13.776], [8.976, 5.861, 14.822], [7.789, 8.62, 19.114], [9.872, 8.103, 14.611], [4.927, 8.378, 12.861]]}, "run_times": ["melt and quench of 2 cells with the learned potential PET-MAD, 64 runs (159 atoms): 2,047 to 5,089 s each on 4 vCPUs (AMD EPYC, Intel Xeon).", "r²SCAN relaxation, 128 runs (159 atoms): 94 to 1,174 s each on 16 vCPUs (AMD EPYC, Intel Xeon).", "HSE06 single point, 4 runs (159 atoms): 416 to 817 s each on 16 vCPUs (AMD EPYC, Intel Xeon)."]}